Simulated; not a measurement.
{"formula": "RbCrGeSe3", "space_group": "P2_1/m", "property": "Bader charges", "method": {"name": "r²SCAN+rVV10, with Bader's analysis of the density", "program": "our DFT code", "known_error": "In our tests on over 100 crystals, our DFT code's and VASP's mean charges of an element differed by 0.01 e in the median, and by about 0.3 e at most, in perchlorates, where our DFT code's match a calculation with all the electrons."}, "notes": ["Sites are numbered by element in the order of the structure's list, and are given only where an element's atoms differ by 0.05 e or more.", "A Bader charge is not an oxidation state: in a salt it's usually smaller, and in an alloy it also counts how the atoms share the space.", "Our own script averages the atoms' charges, and gives any maximum of the density on a bond between two like atoms of a non-metal or metalloid to those atoms.", "The remaining notes are on the crystal's structure and ground state.", "Without a U, the gap in r²SCAN+rVV10 of a compound with moments on an open d shell can be several times too narrow.", "r²SCAN+rVV10 can choose the wrong magnetic order, or give one to a crystal that really has none."], "caution": "The crystal's structure or ground state is in some doubt; see the notes after the results.", "structure": {"cell": {"a": 8.562, "b": 3.788, "c": 10.445, "beta": 112.24}, "sites": [["Rb", "2e", 0.2192, 0.25, 0.2616], ["Cr", "2e", 0.628, 0.25, 0.1537], ["Ge", "2e", 0.1274, 0.25, 0.5552], ["Se", "2e", 0.1484, 0.25, 0.7939], ["Se", "2e", 0.5862, 0.25, 0.9037], ["Se", "2e", 0.6576, 0.25, 0.4125]], "relaxed_in": "r²SCAN+rVV10", "starting_structure": "a calculated one from the Open Quantum Materials Database"}, "values": {"mean_charges_e": {"Rb": 0.81, "Cr": 1.28, "Ge": 0.57, "Se": -0.88}, "charges_of_unlike_sites_e": {"Se1": -0.89, "Se2": -0.93, "Se3": -0.83}, "mean_basin_volumes_Å3": {"Rb": 27.8, "Cr": 10.8, "Ge": 18.2, "Se": 32.2}}, "ground_state": {"method": "r²SCAN+rVV10", "program": "our DFT code", "energy_above_hull_meV_per_atom": 21, "magnetic_order": "ferromagnetic", "kind_of_order_is_decided_in_this_method": false}, "notes_on_the_results": {"notes": ["The basins leave out 2% of the cell, where the density is under 0.001 electrons per bohr³.", "The remaining notes are on the crystal's structure and ground state.", "The magnetic order is undecided, since the lowest states are too close to rank with confidence.", "The gap depends on the order: in r²SCAN+rVV10 and on the same k-points, another state, with opposed spins and no net moment, has a gap that is 0.08 eV wider."]}, "run_times": {"this_property": ["Our DFT code, r²SCAN+rVV10 single point with Bader charges (12 atoms, 120 k-points, spin-polarised): 38 s on 16 vCPUs (Intel Xeon)."]}}